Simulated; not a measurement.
{"series": "Ions by the loss of X from InEt2X, in the gas", "what_changes": "the ligand X", "about": "These values are gathered from the members' own records, and the series may have further members that aren't given here. A pair of members is compared in the methods that have both. The methods disagree on it if two put it in opposite orders, each by more than any stated margin, and it's otherwise too close to tell if one is within that margin. Signs are counted likewise. A percentage is null where the mean size is within the margin. Agreement between methods doesn't show that they're right.", "quantities": [{"quantity": "the threshold at 0 K of dissociative attachment, with the electron on what is lost, in eV", "methods_and_checks": ["A threshold is the least energy that an electron has to bring for the parts at rest, with no barrier or resonance calculated, and a negative one means that the step gives out energy. Single points in PySCF, in a triple-zeta basis with diffuse functions (quadruple zeta for CCSD(T)), on ωB97X-D3(BJ) structures, with a shared spin–orbit shift and, unless the value is vertical, zero-point energy. A member may never have been made. Each ion has the lowest form that any start reached. Other isomers weren't searched for, and may lie lower. Thresholds of attachment aren't checked against measurements."], "members": [{"member": "e⁻ + InHEt2 → InEt2 + H⁻ (X = H)", "ωB97M-V": 2.26, "PBE0-D3(BJ)": 2.26, "r²SCAN-D4": 2.16, "B2GP-PLYP-D3(BJ)": 2.37, "CCSD(T)": 2.27}, {"member": "e⁻ + InEt3 → InEt2 + C2H5⁻ (X = Et)", "ωB97M-V": 2.71, "PBE0-D3(BJ)": 2.69, "r²SCAN-D4": 2.56, "B2GP-PLYP-D3(BJ)": 2.73, "CCSD(T)": 2.7}, {"member": "e⁻ + InEt2Cl → InEt2 + Cl⁻ (X = Cl)", "ωB97M-V": 0.8, "PBE0-D3(BJ)": 0.78, "r²SCAN-D4": 0.74, "B2GP-PLYP-D3(BJ)": 0.81, "CCSD(T)": 0.82}, {"member": "e⁻ + InEt2(hmds) → InEt2 + hmds⁻ (X = hmds, bis(trimethylsilyl)amido)", "ωB97M-V": 1.1, "PBE0-D3(BJ)": 1.07, "r²SCAN-D4": 0.92, "B2GP-PLYP-D3(BJ)": 1.19}], "agreement": {"margin": 0.05, "all methods": {"on_each_member's_sign": {"agree": 4, "disagree": 0}, "on_each_pair's_order": {"agree": 6, "disagree": 0}}, "PBE0-D3(BJ) against ωB97M-V": {"on_each_member's_sign": {"agree": 4, "disagree": 0}, "on_each_pair's_order": {"agree": 6, "disagree": 0}, "mean_difference": -0.0175, "mean_absolute_difference_as_percent_of_the_mean_size": 1.0, "mean_absolute_difference_in_changes_between_members_as_percent_of_their_mean_size": 1.3}, "r²SCAN-D4 against ωB97M-V": {"on_each_member's_sign": {"agree": 4, "disagree": 0}, "on_each_pair's_order": {"agree": 6, "disagree": 0}, "mean_difference": -0.122, "mean_absolute_difference_as_percent_of_the_mean_size": 7.1, "mean_absolute_difference_in_changes_between_members_as_percent_of_their_mean_size": 6.0}, "B2GP-PLYP-D3(BJ) against ωB97M-V": {"on_each_member's_sign": {"agree": 4, "disagree": 0}, "on_each_pair's_order": {"agree": 6, "disagree": 0}, "mean_difference": 0.0575, "mean_absolute_difference_as_percent_of_the_mean_size": 3.3, "mean_absolute_difference_in_changes_between_members_as_percent_of_their_mean_size": 5.4}, "CCSD(T) against ωB97M-V": {"on_each_member's_sign": {"agree": 3, "disagree": 0}, "on_each_pair's_order": {"agree": 3, "disagree": 0}, "mean_difference": 0.00667, "mean_absolute_difference_as_percent_of_the_mean_size": 0.7, "mean_absolute_difference_in_changes_between_members_as_percent_of_their_mean_size": 1.6}}}, {"quantity": "the threshold at 0 K of dissociative ionisation, in eV", "methods_and_checks": ["A threshold is the least energy that an electron has to bring for the parts at rest, with no barrier or resonance calculated, and a negative one means that the step gives out energy. Single points in PySCF, in a triple-zeta basis with diffuse functions (quadruple zeta for CCSD(T)), on ωB97X-D3(BJ) structures, with a shared spin–orbit shift and, unless the value is vertical, zero-point energy. A member may never have been made. Each ion has the lowest form that any start reached. Other isomers weren't searched for, and may lie lower. The check that follows covers only the members that are marked as within it. On 16 measured thresholds of dissociative ionisation (of halomethanes, three hydrides and three carbonyls), ωB97M-V is off by a mean of 0.25 eV (2.1%), which passes the limit of 3% that was set beforehand, as do its trends."], "members": [{"member": "e⁻ + InHEt2 → InEt2⁺ + H + 2 e⁻ (X = H)", "ωB97M-V": 8.7, "PBE0-D3(BJ)": 8.49, "r²SCAN-D4": 8.57, "B2GP-PLYP-D3(BJ)": 8.5, "CCSD(T)": 8.69}, {"member": "e⁻ + InEt3 → InEt2⁺ + C2H5 + 2 e⁻ (X = Et)", "ωB97M-V": 8.15, "PBE0-D3(BJ)": 7.95, "r²SCAN-D4": 7.85, "B2GP-PLYP-D3(BJ)": 8.01, "CCSD(T)": 8.18}, {"member": "e⁻ + InEt2Cl → InEt2⁺ + Cl + 2 e⁻ (X = Cl)", "ωB97M-V": 10.07, "PBE0-D3(BJ)": 9.94, "r²SCAN-D4": 10.04, "B2GP-PLYP-D3(BJ)": 9.94, "CCSD(T)": 10.05}, {"member": "e⁻ + InEt2(hmds) → InEt2⁺ + hmds + 2 e⁻ (X = hmds, bis(trimethylsilyl)amido)", "ωB97M-V": 9.39, "PBE0-D3(BJ)": 9.15, "r²SCAN-D4": 9.1, "B2GP-PLYP-D3(BJ)": 9.44}], "agreement": {"margin": 0.05, "all methods": {"on_each_member's_sign": {"agree": 4, "disagree": 0}, "on_each_pair's_order": {"agree": 6, "disagree": 0}}, "PBE0-D3(BJ) against ωB97M-V": {"on_each_member's_sign": {"agree": 4, "disagree": 0}, "on_each_pair's_order": {"agree": 6, "disagree": 0}, "mean_difference": -0.195, "mean_absolute_difference_as_percent_of_the_mean_size": 2.1, "mean_absolute_difference_in_changes_between_members_as_percent_of_their_mean_size": 5.3}, "r²SCAN-D4 against ωB97M-V": {"on_each_member's_sign": {"agree": 4, "disagree": 0}, "on_each_pair's_order": {"agree": 6, "disagree": 0}, "mean_difference": -0.188, "mean_absolute_difference_as_percent_of_the_mean_size": 2.1, "mean_absolute_difference_in_changes_between_members_as_percent_of_their_mean_size": 15.0}, "B2GP-PLYP-D3(BJ) against ωB97M-V": {"on_each_member's_sign": {"agree": 4, "disagree": 0}, "on_each_pair's_order": {"agree": 6, "disagree": 0}, "mean_difference": -0.105, "mean_absolute_difference_as_percent_of_the_mean_size": 1.4, "mean_absolute_difference_in_changes_between_members_as_percent_of_their_mean_size": 11.8}, "CCSD(T) against ωB97M-V": {"on_each_member's_sign": {"agree": 3, "disagree": 0}, "on_each_pair's_order": {"agree": 3, "disagree": 0}, "mean_difference": 0.0, "mean_absolute_difference_as_percent_of_the_mean_size": 0.2, "mean_absolute_difference_in_changes_between_members_as_percent_of_their_mean_size": 2.6}}}, {"quantity": "the threshold at 0 K of dissociative attachment, with the electron on what remains, in eV", "methods_and_checks": ["A threshold is the least energy that an electron has to bring for the parts at rest, with no barrier or resonance calculated, and a negative one means that the step gives out energy. Single points in PySCF, in a triple-zeta basis with diffuse functions (quadruple zeta for CCSD(T)), on ωB97X-D3(BJ) structures, with a shared spin–orbit shift and, unless the value is vertical, zero-point energy. A member may never have been made. Each ion has the lowest form that any start reached. Other isomers weren't searched for, and may lie lower. Thresholds of attachment aren't checked against measurements."], "members": [{"member": "e⁻ + InHEt2 → InEt2⁻ + H (X = H)", "ωB97M-V": 1.75, "PBE0-D3(BJ)": 1.66, "r²SCAN-D4": 1.65, "B2GP-PLYP-D3(BJ)": 1.62, "CCSD(T)": 1.64}, {"member": "e⁻ + InEt3 → InEt2⁻ + C2H5 (X = Et)", "ωB97M-V": 1.19, "PBE0-D3(BJ)": 1.12, "r²SCAN-D4": 0.92, "B2GP-PLYP-D3(BJ)": 1.13, "CCSD(T)": 1.13}, {"member": "e⁻ + InEt2Cl → InEt2⁻ + Cl (X = Cl)", "ωB97M-V": 3.11, "PBE0-D3(BJ)": 3.11, "r²SCAN-D4": 3.11, "B2GP-PLYP-D3(BJ)": 3.06, "CCSD(T)": 3.0}, {"member": "e⁻ + InEt2(hmds) → InEt2⁻ + hmds (X = hmds, bis(trimethylsilyl)amido)", "ωB97M-V": 2.43, "PBE0-D3(BJ)": 2.32, "r²SCAN-D4": 2.17, "B2GP-PLYP-D3(BJ)": 2.56}], "agreement": {"margin": 0.05, "all methods": {"on_each_member's_sign": {"agree": 4, "disagree": 0}, "on_each_pair's_order": {"agree": 6, "disagree": 0}}, "PBE0-D3(BJ) against ωB97M-V": {"on_each_member's_sign": {"agree": 4, "disagree": 0}, "on_each_pair's_order": {"agree": 6, "disagree": 0}, "mean_difference": -0.0675, "mean_absolute_difference_as_percent_of_the_mean_size": 3.2, "mean_absolute_difference_in_changes_between_members_as_percent_of_their_mean_size": 5.4}, "r²SCAN-D4 against ωB97M-V": {"on_each_member's_sign": {"agree": 4, "disagree": 0}, "on_each_pair's_order": {"agree": 6, "disagree": 0}, "mean_difference": -0.158, "mean_absolute_difference_as_percent_of_the_mean_size": 7.4, "mean_absolute_difference_in_changes_between_members_as_percent_of_their_mean_size": 15.1}, "B2GP-PLYP-D3(BJ) against ωB97M-V": {"on_each_member's_sign": {"agree": 4, "disagree": 0}, "on_each_pair's_order": {"agree": 6, "disagree": 0}, "mean_difference": -0.0275, "mean_absolute_difference_as_percent_of_the_mean_size": 4.4, "mean_absolute_difference_in_changes_between_members_as_percent_of_their_mean_size": 12.3}, "CCSD(T) against ωB97M-V": {"on_each_member's_sign": {"agree": 3, "disagree": 0}, "on_each_pair's_order": {"agree": 3, "disagree": 0}, "mean_difference": -0.0933, "mean_absolute_difference_as_percent_of_the_mean_size": 4.6, "mean_absolute_difference_in_changes_between_members_as_percent_of_their_mean_size": 2.6}}}]}